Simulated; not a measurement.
{"formula": "BaRuO4", "space_group": "P2_1/c", "property": "shifts of the vibrations at Γ with pressure", "method": {"name": "harmonic modes at Γ, from force constants by displacements in r²SCAN, in cells with 2% less and more volume, with the shape and atoms relaxed, in the same magnetic order", "program": "The DFT code, with our own scripts for the modes and their slopes", "known_error": "We haven't tested a magnet's slopes against measurement, but in 14 insulators without moments, half of 62 measured slopes, all under 10 cm⁻¹ per GPa, were met within 0.4."}, "notes": ["A Grüneisen parameter is −d ln ν/d ln V, and a slope is that times the frequency over the bulk modulus, both at zero pressure and 0 K.", "Under 50 cm⁻¹ neither a Grüneisen parameter nor a slope counts as a value, since a small error in the forces can change them much.", "In our tests, two codes' Grüneisen parameters differed by up to 0.15 for lines above 170 cm⁻¹, and mostly by up to 0.4 for those from 90 to 150, and none under 90 was compared. For a line near 90 cm⁻¹ that pressure softens fast, they were −5.9 and −4.4.", "Polar modes are taken at their transverse frequencies.", "The cell's angles change too, so the axes' changes needn't add up to the volume's.", "The remaining notes are on the crystal's structure and ground state.", "r²SCAN can choose the wrong magnetic order, or give one to a crystal that really has none."], "caution": "The crystal's structure or ground state is in some doubt; see the notes after the results.", "structure": {"cell": {"a": 7.259, "b": 7.825, "c": 9.084, "beta": 126.69}, "sites": [["Ba", "4e", 0.1707, 0.1571, 0.2771], ["Ru", "4e", 0.3103, 0.6698, 0.1965], ["O", "4e", 0.1079, 0.6602, 0.6124], ["O", "4e", 0.1976, 0.5028, 0.251], ["O", "4e", 0.3222, 0.621, 0.0111], ["O", "4e", 0.4034, 0.2264, 0.1272]], "relaxed_in": "r²SCAN", "starting_structure": "a calculated one from the Alexandria database"}, "values": {"highest_mode_slope_cm-1_per_GPa": 4.8, "highest_mode_gruneisen_parameter": 0.27, "least_gruneisen_parameter_of_modes_from_50_cm-1": -1.7, "modes": [{"frequency_cm-1": 35, "symmetry": "Bg", "allowed_in": "Raman", "gruneisen_parameter": null, "slope_cm-1_per_GPa": null, "kinetic_energy_and_motion": "Ba 52%, Ru 35%"}, {"frequency_cm-1": 47, "symmetry": "Ag", "allowed_in": "Raman", "gruneisen_parameter": null, "slope_cm-1_per_GPa": null, "kinetic_energy_and_motion": "Ba 64%, Ru 25%"}, {"frequency_cm-1": 50, "symmetry": "Au", "allowed_in": "infrared", "gruneisen_parameter": null, "slope_cm-1_per_GPa": null, "kinetic_energy_and_motion": "Ba 61%, Ru 27%"}, {"frequency_cm-1": 51, "symmetry": "Ag", "allowed_in": "Raman", "gruneisen_parameter": 1.0, "slope_cm-1_per_GPa": 1.1, "kinetic_energy_and_motion": "Ba 42%, Ru 32%, O 26%"}, {"frequency_cm-1": 52, "symmetry": "Bg", "allowed_in": "Raman", "gruneisen_parameter": -0.8, "slope_cm-1_per_GPa": -0.9, "kinetic_energy_and_motion": "O 54%, Ru 24%, Ba 22%"}, {"frequency_cm-1": 62, "symmetry": "Ag", "allowed_in": "Raman", "gruneisen_parameter": -1.7, "slope_cm-1_per_GPa": -2.2, "kinetic_energy_and_motion": "O 44%, Ru 29%, Ba 27%"}, {"frequency_cm-1": 62, "symmetry": "Bu", "allowed_in": "infrared", "gruneisen_parameter": 2.5, "slope_cm-1_per_GPa": 3.1, "kinetic_energy_and_motion": "Ba 52%, Ru 27%, O 21%"}, {"frequency_cm-1": 69, "symmetry": "Au", "allowed_in": "infrared", "gruneisen_parameter": 3.1, "slope_cm-1_per_GPa": 4.4, "kinetic_energy_and_motion": "O 59%, Ba 27%"}, {"frequency_cm-1": 73, "symmetry": "Au", "allowed_in": "infrared", "gruneisen_parameter": 1.2, "slope_cm-1_per_GPa": 1.8, "kinetic_energy_and_motion": "Ba 52%, Ru 32%, O 15%"}, {"frequency_cm-1": 76, "symmetry": "Bg", "allowed_in": "Raman", "gruneisen_parameter": 0.6, "slope_cm-1_per_GPa": 0.9, "kinetic_energy_and_motion": "Ba 46%, Ru 31%, O 23%"}, {"frequency_cm-1": 76, "symmetry": "Bu", "allowed_in": "infrared", "gruneisen_parameter": 0.6, "slope_cm-1_per_GPa": 0.9, "kinetic_energy_and_motion": "O 57%, Ru 23%, Ba 20%"}, {"frequency_cm-1": 81, "symmetry": "Bg", "allowed_in": "Raman", "gruneisen_parameter": 1.1, "slope_cm-1_per_GPa": 1.8, "kinetic_energy_and_motion": "Ba 63%, O 22%"}, {"frequency_cm-1": 88, "symmetry": "Bu", "allowed_in": "infrared", "gruneisen_parameter": -0.8, "slope_cm-1_per_GPa": -1.5, "kinetic_energy_and_motion": "O 77%, Ru 15%; turns RuO₄ groups"}, {"frequency_cm-1": 90, "symmetry": "Ag", "allowed_in": "Raman", "gruneisen_parameter": 1.1, "slope_cm-1_per_GPa": 2.0, "kinetic_energy_and_motion": "Ba 58%, O 38%"}, {"frequency_cm-1": 93, "symmetry": "Ag", "allowed_in": "Raman", "gruneisen_parameter": 1.7, "slope_cm-1_per_GPa": 3.2, "kinetic_energy_and_motion": "Ba 45%, O 28%, Ru 27%"}, {"frequency_cm-1": 99, "symmetry": "Bg", "allowed_in": "Raman", "gruneisen_parameter": 2.7, "slope_cm-1_per_GPa": 5.5, "kinetic_energy_and_motion": "O 73%"}, {"frequency_cm-1": 102, "symmetry": "Ag", "allowed_in": "Raman", "gruneisen_parameter": 2.3, "slope_cm-1_per_GPa": 4.8, "kinetic_energy_and_motion": "Ru 39%, O 31%, Ba 30%; shifts RuO₄ groups"}, {"frequency_cm-1": 106, "symmetry": "Au", "allowed_in": "infrared", "gruneisen_parameter": 1.5, "slope_cm-1_per_GPa": 3.3, "kinetic_energy_and_motion": "O 42%, Ba 30%, Ru 27%"}, {"frequency_cm-1": 110, "symmetry": "Bu", "allowed_in": "infrared", "gruneisen_parameter": 2.6, "slope_cm-1_per_GPa": 6.0, "kinetic_energy_and_motion": "Ba 64%, O 24%"}, {"frequency_cm-1": 112, "symmetry": "Au", "allowed_in": "infrared", "gruneisen_parameter": 1.4, "slope_cm-1_per_GPa": 3.2, "kinetic_energy_and_motion": "Ba 43%, O 31%, Ru 25%"}, {"frequency_cm-1": 113, "symmetry": "Bg", "allowed_in": "Raman", "gruneisen_parameter": 2.3, "slope_cm-1_per_GPa": 5.4, "kinetic_energy_and_motion": "Ba 34%, O 34%, Ru 32%"}, {"frequency_cm-1": 124, "symmetry": "Bu", "allowed_in": "infrared", "gruneisen_parameter": 2.3, "slope_cm-1_per_GPa": 5.8, "kinetic_energy_and_motion": "Ba 39%, Ru 35%, O 26%"}, {"frequency_cm-1": 125, "symmetry": "Ag", "allowed_in": "Raman", "gruneisen_parameter": 1.2, "slope_cm-1_per_GPa": 3.0, "kinetic_energy_and_motion": "O 59%, Ru 31%"}, {"frequency_cm-1": 141, "symmetry": "Bg", "allowed_in": "Raman", "gruneisen_parameter": 2.0, "slope_cm-1_per_GPa": 5.7, "kinetic_energy_and_motion": "O 41%, Ba 33%, Ru 25%"}, {"frequency_cm-1": 142, "symmetry": "Au", "allowed_in": "infrared", "gruneisen_parameter": 0.8, "slope_cm-1_per_GPa": 2.2, "kinetic_energy_and_motion": "O 67%, Ru 18%; turns RuO₄ groups"}, {"frequency_cm-1": 147, "symmetry": "Bg", "allowed_in": "Raman", "gruneisen_parameter": 2.4, "slope_cm-1_per_GPa": 7.1, "kinetic_energy_and_motion": "O 49%, Ba 25%, Ru 25%"}, {"frequency_cm-1": 153, "symmetry": "Au", "allowed_in": "infrared", "gruneisen_parameter": 2.2, "slope_cm-1_per_GPa": 7.1, "kinetic_energy_and_motion": "O 72%; turns RuO₄ groups"}, {"frequency_cm-1": 161, "symmetry": "Bu", "allowed_in": "infrared", "gruneisen_parameter": 2.0, "slope_cm-1_per_GPa": 6.7, "kinetic_energy_and_motion": "O 79%, Ba 16%; turns RuO₄ groups"}, {"frequency_cm-1": 166, "symmetry": "Au", "allowed_in": "infrared", "gruneisen_parameter": 1.6, "slope_cm-1_per_GPa": 5.3, "kinetic_energy_and_motion": "O 79%; turns RuO₄ groups"}, {"frequency_cm-1": 167, "symmetry": "Ag", "allowed_in": "Raman", "gruneisen_parameter": 2.1, "slope_cm-1_per_GPa": 7.4, "kinetic_energy_and_motion": "O 79%; turns RuO₄ groups"}, {"frequency_cm-1": 172, "symmetry": "Bg", "allowed_in": "Raman", "gruneisen_parameter": 1.89, "slope_cm-1_per_GPa": 6.7, "kinetic_energy_and_motion": "O 85%; turns RuO₄ groups"}, {"frequency_cm-1": 179, "symmetry": "Ag", "allowed_in": "Raman", "gruneisen_parameter": 1.53, "slope_cm-1_per_GPa": 5.7, "kinetic_energy_and_motion": "O 91%; turns RuO₄ groups"}, {"frequency_cm-1": 182, "symmetry": "Bu", "allowed_in": "infrared", "gruneisen_parameter": 1.25, "slope_cm-1_per_GPa": 4.7, "kinetic_energy_and_motion": "O 89%; turns RuO₄ groups"}, {"frequency_cm-1": 224, "symmetry": "Au", "allowed_in": "infrared", "gruneisen_parameter": 0.39, "slope_cm-1_per_GPa": 1.8, "kinetic_energy_and_motion": "O 84%; bends RuO₄ groups"}, {"frequency_cm-1": 228, "symmetry": "Ag", "allowed_in": "Raman", "gruneisen_parameter": 0.01, "slope_cm-1_per_GPa": 0.0, "kinetic_energy_and_motion": "O 79%, Ru 20%; bends RuO₄ groups"}, {"frequency_cm-1": 233, "symmetry": "Au", "allowed_in": "infrared", "gruneisen_parameter": 0.18, "slope_cm-1_per_GPa": 0.9, "kinetic_energy_and_motion": "O 86%; bends RuO₄ groups"}, {"frequency_cm-1": 235, "symmetry": "Bg", "allowed_in": "Raman", "gruneisen_parameter": 0.37, "slope_cm-1_per_GPa": 1.8, "kinetic_energy_and_motion": "O 92%; bends RuO₄ groups"}, {"frequency_cm-1": 235, "symmetry": "Bu", "allowed_in": "infrared", "gruneisen_parameter": 0.37, "slope_cm-1_per_GPa": 1.8, "kinetic_energy_and_motion": "O 82%, Ru 18%; bends RuO₄ groups"}, {"frequency_cm-1": 241, "symmetry": "Bu", "allowed_in": "infrared", "gruneisen_parameter": 0.4, "slope_cm-1_per_GPa": 2.0, "kinetic_energy_and_motion": "O 68%, Ru 29%; bends RuO₄ groups"}, {"frequency_cm-1": 252, "symmetry": "Ag", "allowed_in": "Raman", "gruneisen_parameter": 0.88, "slope_cm-1_per_GPa": 4.6, "kinetic_energy_and_motion": "O 81%, Ru 16%; bends RuO₄ groups"}, {"frequency_cm-1": 266, "symmetry": "Bg", "allowed_in": "Raman", "gruneisen_parameter": 0.22, "slope_cm-1_per_GPa": 1.2, "kinetic_energy_and_motion": "O 87%; bends RuO₄ groups"}, {"frequency_cm-1": 270, "symmetry": "Bg", "allowed_in": "Raman", "gruneisen_parameter": 0.38, "slope_cm-1_per_GPa": 2.1, "kinetic_energy_and_motion": "O 88%; bends RuO₄ groups"}, {"frequency_cm-1": 271, "symmetry": "Ag", "allowed_in": "Raman", "gruneisen_parameter": 1.02, "slope_cm-1_per_GPa": 5.7, "kinetic_energy_and_motion": "O 91%; bends RuO₄ groups"}, {"frequency_cm-1": 271, "symmetry": "Bu", "allowed_in": "infrared", "gruneisen_parameter": 0.98, "slope_cm-1_per_GPa": 5.5, "kinetic_energy_and_motion": "O 95%; bends RuO₄ groups"}, {"frequency_cm-1": 273, "symmetry": "Au", "allowed_in": "infrared", "gruneisen_parameter": 0.46, "slope_cm-1_per_GPa": 2.6, "kinetic_energy_and_motion": "O 84%; bends RuO₄ groups"}, {"frequency_cm-1": 280, "symmetry": "Bu", "allowed_in": "infrared", "gruneisen_parameter": 0.63, "slope_cm-1_per_GPa": 3.6, "kinetic_energy_and_motion": "O 89%; bends RuO₄ groups"}, {"frequency_cm-1": 281, "symmetry": "Ag", "allowed_in": "Raman", "gruneisen_parameter": 0.38, "slope_cm-1_per_GPa": 2.2, "kinetic_energy_and_motion": "O 92%; bends RuO₄ groups"}, {"frequency_cm-1": 284, "symmetry": "Au", "allowed_in": "infrared", "gruneisen_parameter": 1.02, "slope_cm-1_per_GPa": 6.0, "kinetic_energy_and_motion": "O 98%; bends RuO₄ groups"}, {"frequency_cm-1": 284, "symmetry": "Bg", "allowed_in": "Raman", "gruneisen_parameter": 0.83, "slope_cm-1_per_GPa": 4.8, "kinetic_energy_and_motion": "O 89%; bends RuO₄ groups"}, {"frequency_cm-1": 298, "symmetry": "Ag", "allowed_in": "Raman", "gruneisen_parameter": 0.55, "slope_cm-1_per_GPa": 3.4, "kinetic_energy_and_motion": "O 96%; bends RuO₄ groups"}, {"frequency_cm-1": 319, "symmetry": "Au", "allowed_in": "infrared", "gruneisen_parameter": 0.68, "slope_cm-1_per_GPa": 4.5, "kinetic_energy_and_motion": "O 97%; bends RuO₄ groups"}, {"frequency_cm-1": 324, "symmetry": "Bu", "allowed_in": "infrared", "gruneisen_parameter": 0.54, "slope_cm-1_per_GPa": 3.6, "kinetic_energy_and_motion": "O 98%; bends RuO₄ groups"}, {"frequency_cm-1": 328, "symmetry": "Bg", "allowed_in": "Raman", "gruneisen_parameter": 0.69, "slope_cm-1_per_GPa": 4.7, "kinetic_energy_and_motion": "O 100%; bends RuO₄ groups"}, {"frequency_cm-1": 746, "symmetry": "Bu", "allowed_in": "infrared", "gruneisen_parameter": 0.15, "slope_cm-1_per_GPa": 2.4, "kinetic_energy_and_motion": "O 85%; stretches Ru–O antisymmetrically"}, {"frequency_cm-1": 754, "symmetry": "Au", "allowed_in": "infrared", "gruneisen_parameter": 0.23, "slope_cm-1_per_GPa": 3.6, "kinetic_energy_and_motion": "O 84%, Ru 15%; stretches Ru–O antisymmetrically"}, {"frequency_cm-1": 764, "symmetry": "Ag", "allowed_in": "Raman", "gruneisen_parameter": 0.17, "slope_cm-1_per_GPa": 2.6, "kinetic_energy_and_motion": "O 87%; stretches Ru–O antisymmetrically"}, {"frequency_cm-1": 773, "symmetry": "Ag", "allowed_in": "Raman", "gruneisen_parameter": 0.36, "slope_cm-1_per_GPa": 5.7, "kinetic_energy_and_motion": "O 84%, Ru 16%; stretches Ru–O antisymmetrically"}, {"frequency_cm-1": 775, "symmetry": "Bu", "allowed_in": "infrared", "gruneisen_parameter": 0.28, "slope_cm-1_per_GPa": 4.4, "kinetic_energy_and_motion": "O 85%, Ru 15%; stretches Ru–O antisymmetrically"}, {"frequency_cm-1": 782, "symmetry": "Au", "allowed_in": "infrared", "gruneisen_parameter": 0.34, "slope_cm-1_per_GPa": 5.5, "kinetic_energy_and_motion": "O 84%, Ru 16%; stretches Ru–O antisymmetrically"}, {"frequency_cm-1": 783, "symmetry": "Ag", "allowed_in": "Raman", "gruneisen_parameter": 0.31, "slope_cm-1_per_GPa": 5.0, "kinetic_energy_and_motion": "O 83%, Ru 17%; stretches Ru–O antisymmetrically"}, {"frequency_cm-1": 788, "symmetry": "Bg", "allowed_in": "Raman", "gruneisen_parameter": 0.19, "slope_cm-1_per_GPa": 3.0, "kinetic_energy_and_motion": "O 84%, Ru 16%; stretches Ru–O antisymmetrically"}, {"frequency_cm-1": 793, "symmetry": "Bg", "allowed_in": "Raman", "gruneisen_parameter": 0.26, "slope_cm-1_per_GPa": 4.2, "kinetic_energy_and_motion": "O 84%, Ru 16%; stretches Ru–O antisymmetrically"}, {"frequency_cm-1": 803, "symmetry": "Bg", "allowed_in": "Raman", "gruneisen_parameter": 0.35, "slope_cm-1_per_GPa": 5.8, "kinetic_energy_and_motion": "O 84%, Ru 16%; stretches Ru–O antisymmetrically"}, {"frequency_cm-1": 811, "symmetry": "Au", "allowed_in": "infrared", "gruneisen_parameter": 0.3, "slope_cm-1_per_GPa": 5.1, "kinetic_energy_and_motion": "O 84%, Ru 16%; stretches Ru–O antisymmetrically"}, {"frequency_cm-1": 813, "symmetry": "Bu", "allowed_in": "infrared", "gruneisen_parameter": 0.36, "slope_cm-1_per_GPa": 6.0, "kinetic_energy_and_motion": "O 84%, Ru 16%; stretches Ru–O antisymmetrically"}, {"frequency_cm-1": 850, "symmetry": "Bu", "allowed_in": "infrared", "gruneisen_parameter": 0.26, "slope_cm-1_per_GPa": 4.6, "kinetic_energy_and_motion": "O 100%; stretches Ru–O symmetrically"}, {"frequency_cm-1": 850, "symmetry": "Au", "allowed_in": "infrared", "gruneisen_parameter": 0.25, "slope_cm-1_per_GPa": 4.4, "kinetic_energy_and_motion": "O 100%; stretches Ru–O symmetrically"}, {"frequency_cm-1": 852, "symmetry": "Bg", "allowed_in": "Raman", "gruneisen_parameter": 0.26, "slope_cm-1_per_GPa": 4.5, "kinetic_energy_and_motion": "O 99%; stretches Ru–O symmetrically"}, {"frequency_cm-1": 858, "symmetry": "Ag", "allowed_in": "Raman", "gruneisen_parameter": 0.27, "slope_cm-1_per_GPa": 4.8, "kinetic_energy_and_motion": "O 100%; stretches Ru–O symmetrically"}], "bulk_modulus_GPa": 48, "percent_change_of_axes_for_1_percent_of_volume": {"a": 0.29, "b": 0.34, "c": 0.25}}, "ground_state": {"method": "r²SCAN", "program": "dft", "energy_above_hull_meV_per_atom": 2, "magnetic_order": "antiferromagnetic"}, "notes_on_the_results": {"notes": ["A separate calculation of its harmonic spectrum, by frozen waves, found no imaginary mode at its own wavevectors.", "The remaining notes are on the crystal's structure and ground state.", "Without a U, the gap in r²SCAN of a compound with moments on an open d shell can be several times too narrow.", "The ground state leaves out spin–orbit coupling, which is strong on Ru, and can change or remove the moments, and with them the order and any gap."]}, "run_times": {"this_property": ["r²SCAN relaxation in a fixed cell, 7 runs (48 atoms, 48 k-points, spin-polarised): from 57 s (3 steps) to 1.8 min (5 steps) on 16 vCPUs, summing to 9.1 min.", "r²SCAN finite-difference Γ-point phonons with their ground state, 3 runs (48 atoms, 36 k-points, spin-polarised): 23 to 36 min each on 16 vCPUs (AMD EPYC), summing to 96 min.", "Together these used 28 vCPU-hours."]}}